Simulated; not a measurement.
{"formula": "ScAu2Al", "space_group": "P6_3/mmc", "property": "electric field gradients and quadrupole couplings", "method": {"name": "r²SCAN", "program": "dft", "known_error": "These runs use's own PAW data, which differ from the ground state's."}, "notes": ["The gradients are for atoms at rest. Vzz is the tensor's principal value of largest size. A coupling is the size of eQVzz/h, for the isotope's tabulated quadrupole moment Q (Stone, IAEA, INDC(NDS)-0833, 2021).", "Spin–orbit coupling is left out, which can move the gradients at and beside Au. In our tests it moved some heavy elements' by next to nothing, and Bi's in Bi₂Se₃ by over half."], "caution": "Some of these results are doubtful; see the notes after them.", "structure": {"cell": {"a": 4.421, "c": 8.645}, "sites": [["Sc", "2c", "1/3", "2/3", 0.25], ["Au", "4f", "1/3", "2/3", 0.5862], ["Al", "2a", 0, 0, 0]], "relaxed_in": "r²SCAN", "starting_structure": "a calculated one from the Open Quantum Materials Database"}, "values": {"sites": {"Sc": {"Vzz_1e21_V_per_m2": -2.35, "asymmetry": 0.0, "isotope": "45Sc", "quadrupole_coupling_size_MHz": 12.5, "highest_NQR_line_MHz": 2.68}, "Au": {"Vzz_1e21_V_per_m2": -0.72, "asymmetry": 0.0, "Vzz_axis": "along c (along its bonds to Au and Sc)", "isotope": "197Au", "quadrupole_coupling_size_MHz": 9.57, "highest_NQR_line_MHz": 4.79}, "Al": {"Vzz_1e21_V_per_m2": 3.99, "asymmetry": 0.0, "isotope": "27Al", "quadrupole_coupling_size_MHz": 14.1, "highest_NQR_line_MHz": 4.24}}}, "ground_state": {"method": "r²SCAN", "program": "dft", "energy_above_hull_meV_per_atom": 9, "magnetic_order": "none"}, "notes_on_the_results": {"notes": ["At Au, a coarser mesh of k-points changes the gradient by 8%.", "By Löwdin's projections in the DFT code, Au's d orbitals hold 9.58 electrons, and dxy + dx²−y² − (dxz + dyz)/2 − dz² is −0.02, with z along the axis of Vzz. These counts move charge from anions to cations, so they compare only between sites with like neighbours, and to about 0.03 electron. A positive imbalance makes Vzz more positive, but uneven p orbitals, which aren't counted, often outweigh it.", "The gradient at Au is less sure than the known error says. Those of linear gold(I) were 11 to 38% too small, and those of square-planar gold(III) up to 1.9 mm/s off, most of all where the measured one is near zero.", "At Sc and Al, a coarser mesh of k-points may change the gradient by up to a quarter, or by 0.04 × 10²¹ V/m² where it is small."]}, "run_times": {"this_property": ["r²SCAN single point with electric field gradients (8 atoms, 3,610 k-points): 1.7 min on 4 vCPUs (Intel Xeon).", "r²SCAN single point with electric field gradients on a coarser k-mesh as a check (8 atoms, 1,800 k-points): 28 s on 4 vCPUs (Intel Xeon).", "r²SCAN single point (8 atoms, 726 k-points): 14 s on 4 vCPUs (AMD EPYC).", "Together these used 9.6 vCPU-minutes."]}}